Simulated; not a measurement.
{"formula": "C18H12Br2O2", "space_group": "P2_1", "property": "spin–orbit splittings at the band edges", "method": {"name": "r²SCAN with spin–orbit coupling", "program": "dft", "known_error": "In our tests on 11 semiconductors with no atom heavier than tellurium, r²SCAN's split-off energies were typically 5% under the measured ones (in Carrier and Wei, arXiv:cond-mat/0403409), while its gaps are usually too narrow, and its spin splittings have had only one test against measurement (Sakano et al., arXiv:1205.3005)."}, "notes": ["The bands, and so the gap, were made self-consistent with spin–orbit coupling, with no atom moved.", "Coordinates of k are in the reciprocal axes of the conventional cell.", "The remaining notes are on the crystal's structure and ground state.", "In a crystal of molecules, the gap in r²SCAN+rVV10 was typically 35 to 45% narrower than by G₀W₀ in our tests."], "caution": "The crystal's structure or ground state is in some doubt; see the notes after the results.", "structure": {"cell": {"a": 4.217, "b": 17.732, "c": 9.574, "beta": 92.48}, "sites": [["C", "2a", 0.0149, 0, 0.0789], ["C", "2a", 0.0214, 0.8683, 0.5668], ["C", "2a", 0.039, 0.101, 0.2533], ["C", "2a", 0.0482, 0.2032, 0.4276], ["C", "2a", 0.0755, 0.7287, 0.3405], ["C", "2a", 0.1357, 0.0277, 0.2118], ["C", "2a", 0.1505, 0.1302, 0.3849], ["C", "2a", 0.1495, 0.7459, 0.6575], ["C", "2a", 0.1706, 0.6444, 0.8335], ["C", "2a", 0.1757, 0.5433, 1.0076], ["C", "2a", 0.2681, 0.7171, 0.7894], ["C", "2a", 0.2808, 0.6167, 0.9668], ["C", "2a", 0.3448, 0.9866, 0.3003], ["C", "2a", 0.3566, 0.0871, 0.4708], ["C", "2a", 0.4539, 0.0166, 0.4274], ["C", "2a", 0.4198, 0.2319, -0.0045], ["C", "2a", 0.474, 0.7599, 0.8757], ["C", "2a", 0.4858, 0.6616, 0.0504], ["H", "2a", 0.0122, 0.2656, 0.7435], ["H", "2a", 0.2129, 0.3558, 0.3951], ["H", "2a", 0.1016, 0.9237, 0.6031], ["H", "2a", -0.0119, 0.3673, 0.5473], ["H", "2a", 0.1028, 0.6713, 0.3004], ["H", "2a", 0.3046, 0.7492, 0.3823], ["H", "2a", 0.2581, 0.2656, 0.9307], ["H", "2a", 0.4245, 0.9315, 0.2684], ["H", "2a", 0.442, 0.1101, 0.5702], ["H", "2a", 0.3794, 0.4844, 0.507], ["H", "2a", 0.4252, 0.1405, 0.8493], ["H", "2a", 0.4494, 0.3147, 0.1592], ["O", "2a", 0.1582, 0.2298, 0.5549], ["O", "2a", 0.2519, 0.8158, 0.6233], ["Br", "2a", 0.1289, 0.9009, 0.0267], ["Br", "2a", 0.3061, 0.5084, 0.1883]], "relaxed_in": "r²SCAN+rVV10", "starting_structure": "a measured one from the Crystallography Open Database"}, "values": {"r²SCAN_gap_without_the_coupling_eV": 2.03, "r²SCAN_gap_with_the_coupling_eV": 2.02, "valence_top_at": "near k = (0.5, 0, −0.17)", "conduction_bottom_at": "Γ", "valence_spin_splitting_meV": 1, "conduction_spin_splitting_meV": 0, "conduction_spin_splitting_coefficient_α_eV_Å": "under 0.05"}, "ground_state": {"method": "r²SCAN+rVV10", "program": "dft", "energy_above_hull_meV_per_atom": 230, "magnetic_order": "none"}, "notes_on_the_results": {"notes": ["Without the coupling, neither edge is a threefold level that lies clear of the other bands, so no split-off energy is given.", "Spins at the valence edge: the band's two branches lie within 1 meV of each other. The edge lies 0.110 Å⁻¹ from the zone-boundary point k = (0.5, 0, 0), where time reversal makes them meet, and 7.6 meV higher than the band there. That is more than the splitting, so the edge has been moved by something else, and no linear coefficient describes it.", "Spins at the conduction edge: the band's two branches lie within 1 meV of each other. Near Γ they have no splitting that is linear in k, or one with a coefficient under 0.05 eV Å. The fit gives about 0.006, which is too small to be resolved here.", "The remaining notes are on the crystal's structure and ground state.", "The crystal's relaxation moved far from the starting structure."]}, "run_times": {"this_property": ["r²SCAN single point, 2 runs (68 atoms): 27 s (16 k-points) and 38 s (64 k-points) on 16 vCPUs (Intel Xeon).", "r²SCAN single point with band energies, 3 runs (68 atoms, 16 k-points): from 28 s (bands at 22 k-points) to 47 s (bands at 17 k-points) on 16 vCPUs (Intel Xeon), summing to 2.0 min.", "r²SCAN+SOC single point with band energies (68 atoms, 16 k-points, with a search for the band edges over many further k-points): 5.3 min on 16 vCPUs (Intel Xeon).", "Together these used 2.2 vCPU-hours."]}}